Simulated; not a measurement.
{"step": "C2H2* → CHC* + H*", "face": "C54-TiSi₂(111)", "about": "Part of a network of reactions for the thermal atomic layer deposition of TiSi2 on itself. The slab was cut from the crystal at rev-vdW-DF2's lattice (a = 4.805, b = 8.267, c = 8.541 Å), and is 6.9 Å thick, with its lowest 42% of atoms held and Si outermost. In rev-vdW-DF2 it had the lowest surface energy of 26 endings of 9 low-index faces that aren't polar, each in its smallest cell, at chemical potentials midway between those of the film's equilibria with its two neighbouring solids. In rev-vdW-DF2's tests of this slab with Cl, CO and an adatom, a finer k-mesh than the energies' moved an energy of adsorption by up to 0.01 eV (1.1%), a wider cell (where the site was the same) by 0.006 eV (0.5%), and more held layers by 0.04 eV (3.5%), where the percentages are of those energies' mean size. The film is taken to be this form of the crystal, though it may grow in another, or be amorphous.", "method": "Plane-wave PAW DFT in our DFT code. rev-vdW-DF2 made the structures and vibrations, from starts that learned potentials proposed, and r²SCAN+rVV10, optB88-vdW and RPBE are single points on those structures. optB88-vdW is close kin to rev-vdW-DF2, so their agreement shows little, and RPBE has no dispersion, so it binds large fragments too weakly. A star marks what is adsorbed. Each fragment is alone in its cell on a clean face, where a film that grows is crowded and rough. Energies are electronic, with no zero-point energy unless they say so. The slab is Ti24Si48, with its lowest 30 atoms held, in a cell of 1.36 nm² by 22.5 Å, with a dipole correction. Its k-mesh is 2×2 shifted for structures and 3×3 for energies, which are extrapolated from a Gaussian smearing of 0.2 eV. Each energy had a search for lower electronic states. rev-vdW-DF2's also tested for a magnet, and the other methods have spin only where it found one. Wavenumbers are with the slab held still, so by the reduced mass the stretch of a bond to one of its atoms is too low, by up to about half where that atom is much the lighter. Reactants and products are each at their lowest found, and apart, from runs that aren't among those timed here. Free molecules and solids were relaxed in rev-vdW-DF2 too, in cells and meshes of their own, and each method has one cutoff for them and the slab. Atoms count as bonded within 1.22 times the sum of their covalent radii plus 0.1 Å, and hollows of different stacking aren't told apart.", "search": "The learned potential PET-MAD began 18 scans and 40 guesses with the bonds half made, and refined the lowest, which it also tried at 24 other places. Another learned potential climbed from 32 copies of the lowest tops. DFT tried 3 of the lowest paths, and a lower one may exist. Moves between sites and conformers are taken to be faster than the step. One calculator jumped between all these structures, which is the likely cause of any warning on its trajectory's energy.", "known_errors": ["Against 15 barriers of small molecules on Ru, Rh, Ir and NiAl, derived from measurements (three are those of functionals that match molecular beams, one of them RPBE), the mean absolute error was 0.41 eV (46% of the mean size) in rev-vdW-DF2, 0.50 (55%) in r²SCAN+rVV10, 0.35 (39%) in optB88-vdW and 0.16 (18%) in RPBE. On average rev-vdW-DF2 put the 7 from the gas 0.56 eV (77%) too low, the 5 splittings on the surface 0.29 eV (31%) too low and the 3 recombinations 0.28 eV (22%) too high. In rev-vdW-DF2, 29 differences between them of over 0.2 eV (0.87 on average) were 58% off, and 86% had the right sign. So rev-vdW-DF2 missed our pass mark (0.2 eV and 25%, with differences under 50% off and 85% right in sign). RPBE met it. Trends between faces are barely tested. No measured case had a halogen, a precursor or a large ligand, or was on Mo or a silicide.", "A random 162 steps were searched again on PET-MAD alone, about three times as hard and from another seed. In rev-vdW-DF2 its top was over 0.1 eV lower (about 14% of a typical barrier) in 24, and that much higher in 11. Only 10 of the lower ones were converged saddles that lead to the products, and those were at most 0.5 eV lower.", "As a test of the program alone, VASP made r²SCAN+rVV10 single points on the same structures for 1099 steps of smaller fragments without spin. Its barriers differed from our DFT code's by a mean 0.004 eV (0.6% of their mean size), and by at most 0.03."], "outcome": "The top is a saddle that was converged on DFT's forces, with a negative curvature along its mode. DFT relaxations from its two sides gave the structures before and after it. Those could stop at 0.05 eV/Å, so either may be a shelf and no true minimum.", "top_above_the_reactants_eV": {"rev-vdW-DF2": 1.71, "r²SCAN+rVV10": 1.89, "optB88-vdW": 1.75, "RPBE": 1.93, "range": "0.22 eV, 12% of their mean size (0.18 eV without RPBE)"}, "top_above_the_free_molecule_eV": {"rev-vdW-DF2": -0.76, "r²SCAN+rVV10": -0.72, "optB88-vdW": -0.68, "RPBE": 0.08, "range": "0.84 eV, 150% of their mean size (0.08 eV without RPBE)", "signs": "differ, but only by RPBE's"}, "reaction_energy_eV": {"rev-vdW-DF2": 0.58, "r²SCAN+rVV10": 0.71, "optB88-vdW": 0.68, "RPBE": 0.86, "range": "0.28 eV, 40% of their mean size (0.13 eV without RPBE)", "signs": "agree"}, "rates": {"about": "By transition-state theory, at kT/h over the highest in free energy of the top and the two sides, with no tunnelling, diffusion or count of equivalent paths. Where two fragments meet, a constant is per site, and is to be multiplied by both coverages. The adsorbate's atoms vibrate harmonically on a rigid slab, with imaginary modes and those under 50 cm⁻¹ raised to that, which understates the entropy of what is loosely bound.", "°C": [200, 300, 400], "forward": {"rev-vdW-DF2_zero_point_change_to_the_top_eV": -0.15, "rev-vdW-DF2_prefactor_over_the_top_at_300_°C_per_s": "8.7e+12", "log10_rate_constant_per_s": {"rev-vdW-DF2": [-3.7, -0.7, 1.4], "r²SCAN+rVV10": [-5.6, -2.3, 0.0], "optB88-vdW": [-4.2, -1.1, 1.0], "RPBE": [-6.1, -2.7, -0.3], "range": [2.4, 2.0, 1.7], "range_without_RPBE": [1.9, 1.6, 1.4]}}, "backward": {"rev-vdW-DF2_zero_point_change_to_the_top_eV": -0.02, "rev-vdW-DF2_prefactor_over_the_top_at_300_°C_per_s": "9.9e+12", "log10_rate_constant_per_s": {"rev-vdW-DF2": [1.1, 3.2, 4.7], "r²SCAN+rVV10": [0.6, 2.8, 4.3], "optB88-vdW": [1.7, 3.8, 5.2], "RPBE": [1.7, 3.8, 5.2], "range": [1.1, 1.0, 0.9], "range_without_RPBE": [1.1, 1.0, 0.9]}}, "from_the_gas": {"about": "Of an ideal gas that is trapped at every collision, and then either leaves or takes this step, on 15 sites a nm².", "collisions_per_site_and_s_at_10_Pa": [16000.0, 14000.0, 13000.0], "log10_chance_per_collision": {"rev-vdW-DF2": [0.0, 0.0, 0.0], "r²SCAN+rVV10": [0.0, 0.0, 0.0], "optB88-vdW": [0.0, 0.0, 0.0], "RPBE": [-4.3, -4.2, -4.1], "range": [4.3, 4.2, 4.1], "range_without_RPBE": [0.0, 0.0, 0.0]}}}, "in_rev-vdW-DF2": {"apart": {"C2H2*": "C to 1 Si and 1 Ti (×2)", "CHC*": "C to 2 Si and 2 Ti; C to 1 Si and 2 Ti", "H*": "H to 1 Si and 1 Ti"}, "along_the_path": {"before": {"eV_against_the_top_on_the_structures_mesh": -0.81, "parting_C1–H2_Å": 1.11, "bonded": "C to 1 Si and 2 Ti; C to 1 Si and 1 Ti"}, "top": {"eV_against_the_top_on_the_structures_mesh": 0.0, "parting_C1–H2_Å": 1.65, "bonded": "C to 1 Si and 2 Ti; H to 1 Si; C to 1 Si and 1 Ti"}, "after": {"eV_against_the_top_on_the_structures_mesh": -0.51, "parting_C1–H2_Å": 2.61, "bonded": "C to 1 Si and 2 Ti; H to 1 Si; C to 1 Si and 1 Ti"}}, "at_the_top": {"bonds_to_the_slab_Å": {"C1–Si(s)": [2.02], "C1–Ti(s)": [2.11, 2.25], "H2–Si(s)": [1.57], "C3–Si(s)": [1.84], "C3–Ti(s)": [2.28]}, "own_bonds_Å": {"C1–C3": 1.4, "C3–H4": 1.09}, "bader_charge_e": -2.19, "bader_charges_e": {"C1": -0.91, "H2": -0.4, "C3": -0.95, "H4": 0.07}, "work_function_eV": {"clean": 4.68, "with_it": 4.55}, "d_band_centre_of_the_bonded_atoms_when_clean_eV": 1.08, "largest_move_of_a_slab_atom_Å": 0.6, "wavenumbers_cm-1": "918i 287 365 435 461 574 639 745 1071 1221 1808 3039", "structure_Å": "C1 0.00 0.00 0.17; H2 0.17 1.28 1.20; C3 0.72 -0.95 0.91; H4 1.26 -0.76 1.84; Ti(s) -1.01 0.33 -1.66; Ti(s) 1.89 -0.41 -0.98; Si(s) 0.60 1.89 -0.18; Si(s) 0.43 -2.61 0.17"}}, "notes": ["No barrier was sought between the gas and its adsorbed state."], "run_times": ["a search for a fragment's poses with the learned potential PET-MAD (76 atoms): 143 s on 16 vCPUs (AMD EPYC).", "a search for a step's saddles with the learned potential PET-MAD (76 atoms): 670 s on 16 vCPUs (AMD EPYC).", "rev-vdW-DF2 search for a saddle and its ends in our DFT code, with the learned potential PET-MAD choosing the steps (76 atoms): 1,158 s on 16 vCPUs (AMD EPYC).", "rev-vdW-DF2 relaxation of a slab in our DFT code (72 atoms): 25 s on 16 vCPUs (AMD EPYC).", "rev-vdW-DF2 single point on a slab in our DFT code, with a search for lower electronic states, 3 runs (72 to 76 atoms): 15 to 235 s each on 16 vCPUs (AMD EPYC).", "r²SCAN+rVV10 single point on a slab in our DFT code, with a search for lower electronic states, 2 runs (72 to 76 atoms): 68 to 102 s each on 16 vCPUs (AMD EPYC).", "optB88-vdW single point on a slab in our DFT code, with a search for lower electronic states, 2 runs (72 to 76 atoms): 23 to 33 s each on 16 vCPUs (AMD EPYC).", "RPBE single point on a slab in our DFT code, with a search for lower electronic states, 2 runs (72 to 76 atoms): 31 to 40 s each on 16 vCPUs (AMD EPYC).", "searches for saddles and their ends with a learned potential, and not DFT (76 atoms): 23 s on one shared H100.", "rev-vdW-DF2 force constants of an adsorbate by finite differences in our DFT code (76 atoms): 291 s on 16 vCPUs (AMD EPYC)."]}